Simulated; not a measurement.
{"fragment": "CH2CCHCCH", "formula": "C5H4", "face": "RhAl(110)", "about": "Part of a network of reactions for the thermal atomic layer deposition of RhAl on itself. The slab was cut from the crystal at rev-vdW-DF2's lattice (a = 2.990 Å), and is 6.4 Å thick, with its lowest 50% of atoms held and Al and Rh outermost. In rev-vdW-DF2 it had the lowest surface energy of 8 endings of 5 low-index faces that aren't polar, each in its smallest cell, at chemical potentials midway between those of the film's equilibria with its two neighbouring solids. In rev-vdW-DF2's tests of this slab with Cl, CO and an adatom, a finer k-mesh than the energies' moved an energy of adsorption by up to 0.04 eV (2.3%), a wider cell (where the site was the same) by 0.009 eV (0.5%), and more held layers by 0.06 eV (3.7%), where the percentages are of those energies' mean size.", "method": "Plane-wave PAW DFT. rev-vdW-DF2 made the structures and vibrations, from starts that learned potentials proposed, and r²SCAN+rVV10, optB88-vdW and RPBE are single points on those structures. optB88-vdW is close kin to rev-vdW-DF2, so their agreement shows little, and RPBE has no dispersion, so it binds large fragments too weakly. A star marks what is adsorbed. Each fragment is alone in its cell on a clean face, where a film that grows is crowded and rough. Energies are electronic, with no zero-point energy unless they say so. The slab is Al32Rh32, with its lowest 32 atoms held, in a cell of 1.01 nm² by 22.5 Å, with a dipole correction. Its k-mesh is 2×2 shifted for structures and 3×3 for energies, which are extrapolated from a Gaussian smearing of 0.2 eV. Each energy had a search for lower electronic states. rev-vdW-DF2's also tested for a magnet, and the other methods have spin only where it found one. Free molecules and solids were relaxed in rev-vdW-DF2 too, in cells and meshes of their own, and each method has one cutoff for them and the slab. Atoms count as bonded within 1.22 times the sum of their covalent radii plus 0.1 Å, and hollows of different stacking aren't told apart. Wavenumbers are with the slab held still, so by the reduced mass the stretch of a bond to one of its atoms is too low, by up to about half where that atom is much the lighter.", "search": "The learned potential PET-MAD relaxed 112 starts, which were made by docking it at random sites. It then tried 96 changes to the lowest. Another learned potential relaxed 144 more starts. DFT relaxed 5 of the proposed structures.", "known_errors": ["Against 9 binding energies of H, O and small molecules on Ru, Rh and Ir, derived from measurements, the mean absolute error was 0.33 eV (29% of the mean size) in rev-vdW-DF2, 0.49 (43%) in r²SCAN+rVV10, 0.33 (29%) in optB88-vdW and 0.29 (25%) in RPBE. In rev-vdW-DF2, all of them were too strong. RPBE's error is mostly that of NH₃ and two alkanes, which it binds too weakly or not at all. In rev-vdW-DF2, 7 differences between them of over 0.2 eV (0.61 on average) were 25% off, and 100% had the right sign. So rev-vdW-DF2 missed our pass mark (0.2 eV and 25%, with differences under 50% off and 85% right in sign). Trends between faces are barely tested. No measured case had a halogen, a precursor or a large ligand, or was on Mo or a compound.", "A random 75 early fragments were searched again, about three times as hard and from another seed. In rev-vdW-DF2 that found a state over 0.1 eV lower (3% of a mean formation energy) in 6 of them, by at most 0.8 eV. The larger ones among them had had about 50 to 65 starts on PET-MAD, where later ones have 112."], "adsorption_energy_eV": {"reaction": "CH2CCHCCH(g) → CH2CCHCCH*", "rev-vdW-DF2": -3.31, "r²SCAN+rVV10": -3.69, "optB88-vdW": -3.11, "RPBE": -1.88, "range": "1.81 eV, 60% of their mean size (0.58 eV without RPBE)", "signs": "agree"}, "formation_energy_eV": {"reaction": "5 CH4(g) → CH2CCHCCH* + 8 H2(g)", "rev-vdW-DF2": 6.05, "r²SCAN+rVV10": 6.65, "optB88-vdW": 6.13, "RPBE": 7.76, "range": "1.71 eV, 26% of their mean size (0.60 eV without RPBE)", "signs": "agree"}, "desorption": {"about": "Whole, by detailed balance with an ideal gas, assuming that every collision sticks with no barrier, on 15 sites a nm². It may react sooner. The adsorbate's atoms vibrate harmonically on a rigid slab, with imaginary modes and those under 50 cm⁻¹ raised to that, which understates the entropy of what is loosely bound.", "°C": [200, 300, 400], "rev-vdW-DF2_zero_point_change_on_adsorbing_eV": 0.07, "free_energy_of_adsorption_at_10_Pa_eV": {"rev-vdW-DF2": [-1.76, -1.43, -1.11], "r²SCAN+rVV10": [-2.13, -1.81, -1.49], "optB88-vdW": [-1.55, -1.23, -0.91], "RPBE": [-0.32, 0.0, 0.32]}, "log10_rate_constant_per_s": {"rev-vdW-DF2": [-14.7, -8.6, -4.4], "r²SCAN+rVV10": [-18.7, -11.9, -7.2], "optB88-vdW": [-12.5, -6.8, -2.9], "RPBE": [0.6, 3.9, 6.3], "range": [19.3, 15.8, 13.5], "range_without_RPBE": [6.2, 5.1, 4.3]}}, "in_rev-vdW-DF2": {"bonded": "C to 1 Al and 2 Rh; C to 1 Al and 1 Rh (×2); C to 1 Al; C to 1 Rh", "bonds_to_the_slab_Å": {"C1–Rh(s)": [2.11, 2.26], "C1–Al(s)": [2.47], "C3–Rh(s)": [2.07], "C3–Al(s)": [2.27], "C4–Al(s)": [2.31], "C6–Al(s)": [2.03], "C6–Rh(s)": [2.27], "C7–Rh(s)": [2.28]}, "own_bonds_Å": {"C1–H2": 1.1, "C1–C3": 1.38, "C3–C4": 1.38, "C4–H5": 1.1, "C4–C6": 1.47, "C6–C7": 1.41, "C7–H8": 1.09, "C7–H9": 1.1}, "bader_charge_e": -1.55, "bader_charges_e": {"C1": -0.36, "H2": 0.07, "C3": -0.42, "C4": -0.17, "H5": 0.05, "C6": -0.64, "C7": -0.12, "H8": 0.02, "H9": 0.02}, "work_function_eV": {"clean": 5.05, "with_it": 4.52}, "d_band_centre_of_the_bonded_atoms_when_clean_eV": -1.61, "largest_move_of_a_slab_atom_Å": 0.18, "wavenumbers_cm-1": "148 188 225 266 307 360 399 451 466 516 537 724 728 778 898 916 1010 1031 1135 1205 1322 1444 1569 2985 2989 2995 3065", "poses_and_their_eV_above_it_on_the_structures_mesh": [["C to 1 Al and 2 Rh; C to 1 Al and 1 Rh (×2); C to 1 Al; C to 1 Rh", 0.0], ["C to 1 Al and 1 Rh (×3); C to 1 Rh (×2)", 0.0], ["C to 2 Al and 1 Rh (×2); C to 1 Rh; C to 1 Al and 1 Rh; C to 1 Al", 0.29], ["C to 1 Al and 2 Rh (×2); C to 1 Al and 1 Rh; C to 1 Rh", 0.29]], "structure_Å": "C1 0.00 0.00 1.52; H2 -0.56 0.45 2.35; C3 0.47 -1.30 1.57; C4 1.39 -2.18 2.07; H5 2.06 -1.88 2.89; C6 1.39 -3.58 1.61; C7 2.36 -4.48 2.11; H8 2.11 -5.54 2.20; H9 3.13 -4.13 2.81; Al(s) -1.66 0.97 -0.03; Rh(s) 0.99 0.88 -0.12; Rh(s) -0.73 -1.39 -0.11; Al(s) 2.01 -1.58 -0.07; Al(s) 0.07 -3.96 0.13; Rh(s) 2.81 -4.09 -0.09"}, "run_times": ["a search for a fragment's poses with the learned potential PET-MAD (73 atoms): 276 s on 16 vCPUs (AMD EPYC).", "relaxations with a learned potential, and not DFT (73 atoms): 14 s on one shared H100.", "rev-vdW-DF2 relaxation of a slab, 6 runs (64 to 73 atoms): 21 to 98 s each on 16 vCPUs (AMD EPYC).", "rev-vdW-DF2 single point on a slab, with a search for lower electronic states, 4 runs (64 to 73 atoms): 12 to 175 s each on 16 vCPUs (AMD EPYC).", "r²SCAN+rVV10 single point on a slab, with a search for lower electronic states, 2 runs (64 to 73 atoms): 55 to 79 s each on 16 vCPUs (AMD EPYC).", "optB88-vdW single point on a slab, with a search for lower electronic states, 2 runs (64 to 73 atoms): 19 to 44 s each on 16 vCPUs (AMD EPYC).", "RPBE single point on a slab, with a search for lower electronic states, 2 runs (64 to 73 atoms): 16 to 20 s each on 16 vCPUs (AMD EPYC).", "rev-vdW-DF2 force constants of an adsorbate by finite differences in the DFT code, 2 runs (73 atoms): 251 to 272 s each on 16 vCPUs (AMD EPYC)."]}